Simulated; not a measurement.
{"formula": "Ba2CaRe2N6", "space_group": "C2/m", "property": "spin–orbit splittings at the band edges", "method": {"name": "r²SCAN with spin–orbit coupling", "program": "dft", "known_error": "In our tests on 11 semiconductors with no atom heavier than tellurium, r²SCAN's split-off energies were typically 5% under the measured ones (in Carrier and Wei, arXiv:cond-mat/0403409), while its gaps are usually too narrow, and its spin splittings have had only one test against measurement (Sakano et al., arXiv:1205.3005)."}, "notes": ["The bands, and so the gap, were made self-consistent with spin–orbit coupling, with no atom moved.", "The crystal has an inversion, which with time reversal keeps every level twofold, so no band's spins are split.", "Coordinates of k are in the reciprocal axes of the conventional cell.", "The remaining notes are on the crystal's structure and ground state.", "The gap in r²SCAN is typically 20 to 30% too narrow, by our tests."], "structure": {"cell": {"a": 10.776, "b": 6.174, "c": 7.231, "beta": 122.06}, "sites": [["Ba", "4i", 0.2123, 0, 0.6974], ["Ca", "2a", 0, 0, 0], ["Re", "4i", 0.4646, 0, 0.2953], ["N", "4i", 0.2706, 0, 0.1375], ["N", "8j", 0.0513, 0.2617, 0.2814]], "relaxed_in": "r²SCAN", "starting_structure": "a calculated one from the Alexandria database"}, "values": {"r²SCAN_gap_without_the_coupling_eV": 2.0, "r²SCAN_gap_with_the_coupling_eV": 1.97, "valence_top_at": "near k = (0.22, 0, −0.06)", "conduction_bottom_at": "near k = (0.04, 0.54, 0)", "valence_spin_splitting_meV": 0, "valence_spin_splitting_coefficient_α_eV_Å": 0, "conduction_spin_splitting_meV": 0, "conduction_spin_splitting_coefficient_α_eV_Å": 0}, "ground_state": {"method": "r²SCAN", "program": "dft", "energy_above_hull_meV_per_atom": 0, "magnetic_order": "none"}, "notes_on_the_results": {"notes": ["Without the coupling, neither edge is a threefold level that lies clear of the other bands, so no split-off energy is given."]}, "run_times": {"this_property": ["r²SCAN+SOC single point with band energies (11 atoms, 48 k-points, with a search for the band edges over many further k-points): 10 s on 16 vCPUs (AMD EPYC)."]}}